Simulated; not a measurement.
{"formula": "Pt7InBi2P2", "space_group": "I4/mmm", "property": "optical response and colour of a metal", "method": {"name": "r²SCAN", "program": "dft", "known_error": "In our tests on 21 metals, its reflectance near 633 nm missed the measured one by 4 percentage points in the median, but by 19 to 28 in copper, TiN and AuAl₂, and in an earlier test by 38 in VN."}, "notes": ["The spectrum is that of independent particles, without local fields or spin–orbit coupling. The free electrons' damping isn't calculated, but taken as 0.1 eV. The transitions between bands are smeared by 0.1 eV, and their lifetimes, which would smooth peaks and dips, are left out.", "A reflectance is a flat surface's at normal incidence, and the colour is that of its mirror reflection in daylight. They and ε are means over polarisations. The film is free-standing and has that mean ε, and the sunlight is AM1.5G. The sphere is far smaller than the wavelength, and a value for a range is a mean over photon energy.", "The lowest plasmon is taken as the first energy at which ε₁ rises through zero with an ε₂ under 2, or under 5 if that zero is sharp. The strongest peak of energy loss can lie far higher. Over 8 eV ε₁ often grazes zero, so the plasmon can be many eV wide, and another zero could have counted. Its energy hasn't been tested against measurement."], "values": {"unscreened_plasma_energy_of_free_electrons_eV": 4.45, "least_unscreened_plasma_energy_over_polarisations_eV": 2.35, "polarisation_of_plasmon_and_onset": "across c", "lowest_plasmon_eV": 15.52, "interband_onset_eV": null, "reflectance_percent": {"450 nm": 63, "550 nm": 65, "633 nm": 62, "650 nm": 61}, "permittivity_at_633_nm": {"ε1": -2.3, "ε2": 32}, "interband_ε2": {"0.5 eV": 52, "0.75 eV": 38, "1 eV": 34, "1.25 eV": 36, "1.5 eV": 39, "2 eV": 32, "3 eV": 12, "5 eV": 6.0}, "plasmonic_quality_−ε1/ε2_at_633_nm": 0.07, "colour_CIELAB": {"L*": 84, "a*": -1, "b*": 1, "C*": 2}, "sunlight_absorbed_by_an_opaque_piece_percent": 37, "daylight_through_a_10_nm_film_percent": 15, "width_of_hyperbolic_range_eV": 0.0, "absorption_of_a_small_sphere_in_water_um2_per_um3": {"400 to 700 nm": 13, "700 to 1350 nm": 3.7}, "mean_interband_ε2_from_800_to_2500_nm": 38}, "structure": {"cell": {"a": 3.951, "c": 29.455}, "sites": [["Pt", "2a", 0, 0, 0], ["Pt", "4e", 0, 0, 0.1936], ["Pt", "8g", 0, 0.5, 0.0725], ["In", "2b", 0, 0, 0.5], ["Bi", "4e", 0, 0, 0.2899], ["P", "4e", 0, 0, 0.1158]], "relaxed_in": "r²SCAN", "starting_structure": "a calculated one from the Alexandria database"}, "ground_state": {"method": "r²SCAN", "program": "dft", "energy_above_hull_meV_per_atom": 0, "magnetic_order": "none"}, "notes_on_the_results": {"notes": ["The free electrons' plasma energy is 4.45 eV (5.2 across c and 2.3 along c). The plasmon is given for light polarised across c, where the crystal conducts best. That polarisation's ε₁ first rises through zero at 1.01 eV, but with an ε₂ of 35 that is too damped to count as a plasmon. The lowest zero that is sharp, or has little loss, is the plasmon at 15.52 eV.", "Up to 8 eV, the mean ε₂ of the transitions between bands has a local peak of 40 at 1.4 eV. For light polarised across c, the ε₂ of the transitions between bands is already over 1 at 0.3 eV, the lowest energy that is looked at, so no onset is given. A clear window, in which it stays under 1 just above the plasmon, is looked for only where the plasmon lies under 5 eV.", "At 633 nm, by axis, ε is −6.1 + 36i across c and 5.4 + 25i along c. Depending on the polarisation, it reflects 66% across c and 54% along c, a contrast of 12 points.", "The absorption of a small sphere of it in water has no strong, clear peak between 0.5 and 5 eV, but rises to 82 μm² per μm³ by 5 eV. The sphere's plasmon needs ε₁ near −3.5 and a small ε₂.", "From 3.87 eV to 5.22 eV, ε₁ is negative for one polarisation and positive for another, and that is the widest of several such stretches. But to count as hyperbolic it has to be larger in size than ε₂ in both, and no such range is 0.05 eV wide. Within that stretch it comes nearest at 5.04 eV, where ε is −1.5 + 4.7i across c and 1.5 + 8.8i along c."]}, "run_times": {"this_property": ["r²SCAN single point with independent-particle optics (12 atoms, 256 k-points, 128-point k-mesh for the optics, 196 bands, k·p interpolation between the k-points): 2.1 min on 4 vCPUs (AMD EPYC)."]}}